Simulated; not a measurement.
{"formula": "MgCd4O5", "space_group": "I4/m", "property": "Seebeck coefficient against doping and temperature", "of": {"carriers": "holes"}, "method": {"name": "Boltzmann equation at a constant relaxation time, on r²SCAN's bands with spin–orbit coupling", "program": "The DFT code and BoltzTraP2 26.3.1", "known_error": "In our tests on 18 doped crystals with gaps under 1 eV in r²SCAN, it missed 76 measured coefficients by 24 μV/K in the median, and nine in ten by under 100."}, "notes": ["BoltzTraP2 interpolated the bands from 495 k-points that symmetry leaves distinct, and misses further points near the edges by about 1 meV.", "Each mass is that of one parabolic band with as many holes and the same conductivity or Seebeck coefficient. Those are of the holes alone, and count the undoped crystal's own among them.", "The values without an axis are for grains of all orientations side by side.", "While one sign of carrier conducts, the coefficient depends on how the relaxation time changes with energy, and not on its length. The second set of values has scattering in proportion to the density of states, which in doped crystals missed measurements by more, nearly always falling short, and sometimes had the wrong sign.", "Doping only moves the Fermi level in the static crystal's bands, which is crude at 10²¹ per cm³. Phonon drag and polarons are left out, and whether the crystal can be so doped or so heated isn't calculated.", "The remaining notes are on the crystal's structure and ground state.", "The gap of an oxide of Zn, Cd, In or tetravalent Sn in r²SCAN is often half the real one."], "caution": "Some of these results are doubtful; see the notes after them.", "structure": {"cell": {"a": 7.316, "c": 4.623}, "sites": [["Mg", "2a", 0, 0, 0], ["Cd", "8h", 0.2016, 0.4023, 0], ["O", "2b", 0, 0, 0.5], ["O", "8h", 0.0878, 0.7193, 0]], "relaxed_in": "r²SCAN", "starting_structure": "a calculated one from the Alexandria database"}, "values": {"net_doping_per_cm3": [1e+18, 1e+19, 1e+20, 1e+21], "seebeck_coefficient_microvolt_per_K": {"300 K": [737, 539, 343, 160], "600 K": [36, 588, 416, 221], "900 K": [-171, 51, 428, 250]}, "seebeck_coefficient_with_scattering_by_density_of_states_microvolt_per_K": {"300 K": [678, 483, 290, 132], "600 K": [-446, -389, 354, 216], "900 K": [-245, -304, -271, 225]}, "seebeck_coefficient_by_axis_microvolt_per_K": {"a": {"300 K": [714, 516, 319, 136], "600 K": [-243, 523, 394, 202], "900 K": [-252, -171, 386, 250]}, "c": {"300 K": [747, 549, 352, 169], "600 K": [302, 609, 423, 226], "900 K": [-44, 256, 441, 250]}}, "conductivity_over_relaxation_time_1e18_per_ohm_m_s": {"300 K": [0.019, 0.19, 1.9, 18], "600 K": [0.049, 0.17, 1.7, 16], "900 K": [0.65, 0.46, 1.6, 16]}, "conductivity_over_relaxation_time_by_axis_1e18_per_ohm_m_s": {"a": {"300 K": [0.0083, 0.083, 0.81, 6.8], "600 K": [0.036, 0.064, 0.6, 5.5], "900 K": [0.59, 0.33, 0.56, 5.1]}, "c": {"300 K": [0.04, 0.4, 4.0, 39], "600 K": [0.075, 0.39, 3.9, 38], "900 K": [0.77, 0.72, 3.7, 37]}}, "undoped_seebeck_coefficient_microvolt_per_K": {"600 K": -287, "900 K": -184}, "undoped_seebeck_coefficient_with_scattering_by_density_of_states_microvolt_per_K": {"600 K": -375, "900 K": -237}, "undoped_seebeck_coefficient_by_axis_microvolt_per_K": {"a": {"600 K": -374, "900 K": -253}, "c": {"600 K": -146, "900 K": -73}}, "undoped_conductivity_over_relaxation_time_1e18_per_ohm_m_s": {"600 K": 0.078, "900 K": 0.7}, "undoped_conductivity_over_relaxation_time_by_axis_1e18_per_ohm_m_s": {"a": {"600 K": 0.072, "900 K": 0.65}, "c": {"600 K": 0.089, "900 K": 0.81}}, "undoped_carriers_of_each_sign_per_cm3": {"600 K": 4.9e+17, "900 K": 4.7e+18}, "fermi_level_below_the_valence_band_top_eV": {"300 K": [-0.16, -0.1, -0.04, 0.04], "600 K": [-0.36, -0.25, -0.13, 0.0], "900 K": [-0.47, -0.4, -0.24, -0.05]}, "conductivity_mass_in_electron_masses": {"300 K": [1.5, 1.5, 1.5, 1.6], "600 K": [1.7, 1.7, 1.7, 1.7], "900 K": [1.8, 1.8, 1.8, 1.8]}, "seebeck_mass_in_electron_masses": {"300 K": [6.6, 6.6, 6.6, 6.7], "600 K": [5.9, 5.9, 5.9, 5.7], "900 K": [5.1, 5.1, 5.1, 4.9]}, "highest_power_factor_over_relaxation_time_1e10_W_per_m_K2_s": {"300 K": 45, "600 K": 80, "900 K": 98}, "doping_at_that_power_factor_per_cm3": {"300 K": 1e+21, "600 K": 1e+21, "900 K": 1e+21}, "seebeck_coefficient_at_that_power_factor_microvolt_per_K": {"300 K": 160, "600 K": 221, "900 K": 250}, "gap_of_these_bands_eV": 0.53}, "ground_state": {"method": "r²SCAN", "program": "dft", "energy_above_hull_meV_per_atom": 45, "magnetic_order": "none"}, "notes_on_the_results": {"notes": ["The undoped crystal's own electrons and holes change the coefficient by 10 μV/K or more up to 10¹⁹ per cm³ at 600 K and up to 10²⁰ at 900 K, and the second set's often at heavier doping and lower temperature too. Those values, of which some even have their sign reversed, hang on the gap, and on giving electrons and holes the same relaxation time. r²SCAN usually makes a gap too narrow. HSE06 gives these bands a gap of 1.33 eV.", "The bands have a gap of 0.53 eV, against a gap of 0.54 eV without spin–orbit coupling.", "Within 0.3 eV of their top, the valence bands have maxima at a point near k = (0.51, 0.47, 0.46) (4 valleys) and at the zone-boundary point k = (0.5, 0, 0.5) (4 valleys, 0.07 eV lower). Here k is in the reciprocal axes of the conventional cell. Valleys with a barrier of under 15 meV between them count as one.", "The undoped values hang on the gap, and the coefficient above all on the assumption that electrons and holes have the same relaxation time. At 300 K the gap is too wide for the sums to give them.", "The highest power factor is sought among the dopings of 10¹⁷ to 10²¹ per cm³ that give the coefficient the carriers' own sign, and leave the Fermi level within 0.5 eV of the gap. At 300, 600 and 900 K it is still rising at one of those limits."]}, "run_times": {"this_property": ["r²SCAN+SOC single point with band energies, 4 runs (10 atoms, 160 k-points): from 9 s (bands at 50 k-points) to 32 s (bands at 214 k-points) on 16 vCPUs, summing to 77 s.", "BoltzTraP2, band interpolation and Boltzmann transport (10 atoms, 7 bands, 495 irreducible k-points): 30 s on 4 vCPUs (AMD EPYC).", "BoltzTraP2, band interpolation and search for valleys (10 atoms, 7 bands, 495 irreducible k-points): 22 s on 4 vCPUs (AMD EPYC).", "Together these used 24 vCPU-minutes."]}}